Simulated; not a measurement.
{"property": "binding energies and charge levels of a defect pair", "host": "monoclinic HfO₂", "formula": "HfO2", "space_group": "P2_1/c", "defect": "Sr on a site of Hf next to W on a site of Hf", "symbol": "Sr_Hf–W_Hf", "method": "The defects' values and the gaps are calculated by DFT, and not measured. The main ones are the hybrid HSE06's, with PBE0's and r²SCAN's beside them where those were obtained. The program is the DFT code, a plane-wave PAW code, at 420 eV, with one mean-value k-point in each supercell. In every functional the cell is held at r²SCAN's lattice, and the host's sites and the distances between them are r²SCAN's. At each charge r²SCAN relaxed many starts in the small cell (sites, bonds made or broken, spins and random moves), and the best of those in the main cell. HSE06 then relaxed the best few at the charges that might be stable, with further starts where a carrier might settle on one atom. PBE0, whose gap is wider, relaxed HSE06's lowest states again. Charged cells have Kumagai and Oba's correction (Phys. Rev. B 89, 195205), by our own code, with the static permittivity. Band edges are the perfect crystal's in the same functional, a hybrid's from a coarse mesh plus r²SCAN's change to a fine one, and they aren't shifted to the measured gap. As a check of the size, r²SCAN's lowest structures were relaxed again in the large cell. There is no spin–orbit coupling, dispersion term or vibrational energy. Each run's spin is collinear and fixed. Open shells with no net spin were tried only on dangling bonds in a covalent crystal, or where some moments had turned over by themselves. Holes on separate anions were mostly tried only with parallel spins, so their net spin is undecided.", "known_error": "Against 60 measured levels of pairs, most of them in Si and none a deep one in an oxide, this method's HSE06 missed by 0.09 eV on average and by at most 0.42, so close levels or spins may be in the wrong order, and 14 of the 60 came out metastable or at or beyond a band's edge. Against 18 measured binding energies HSE06 missed by 0.21 eV on average and by at most 0.74, nearly always binding too strongly. Other functionals' values weren't checked against measurements. Levels in wide-gap oxides and nitrides are probably less sure, since they move with the share of exact exchange. The large cell moved about 95% of r²SCAN's levels and bindings by 0.09 eV or less, though it tends to move a layered host's further. Searching 61 defects again, with three times the random moves, found a lower state in HSE06 for 5 of them, by 0.2 to 0.5 eV, and at 7 of 183 stable charges.", "definitions": "The two parts are nearest neighbours of their kinds of site, and an interstitial lies beside its partner or on an atom beside it. A binding energy is the separate parts' energy less the pair's, so it's positive where they attract. At a fixed charge the parts share it in the cheapest way that their counted states allow, which may leave a hole (h⁺) or an electron (e⁻) to the crystal. At a given Fermi level each has its own stable charge, and electrons come and go at that level. A neutral defect is the lowest of its neutral state and its charged ones with their carriers given to the crystal, at the band's edge or self-trapped. Each charge has the lowest sites, shape and spin that were found for it, so a level may join states on unlike sites. Levels are thermodynamic. Stable charges, structures and unlabelled values are HSE06's. A level at or just beyond an edge is of a localised state, and may lie inside the real gap, above all where HSE06's is too narrow. Another functional's values are for the same charges, from its own valence band, and may lie outside its own gap. They're left out where no such state was obtained in it, or its lowest isn't counted. A state isn't counted if a carrier has over 30% of its weight spread on the far half of the atoms, so shallow, hydrogen-like levels are missing, and such a donor or acceptor shows as charged across the gap. Nor is one in which the host breaks down at an extreme charge, by joining its anions with more holes than the parts bring or by further atoms leaving their sites, though most that have a milder charge's shape do count, as do most pairs with v_O at +2. Such states weren't searched in full. A state's energy is its cell's less the perfect cell's, with its electrons exchanged at the valence band's top and no reservoir for its atoms. Its nearest atoms are in Å from its middle. An atom's moment is the spin in its share of the cell, which can be a neighbour's dangling bond's. A small v is a vacancy.", "notes_with_values_in_HSE06_unless_they_name_another_method": ["Some of these results are doubtful; see the notes after them."], "band_gap_eV": {"HSE06": 5.69, "PBE0": 6.45, "r2SCAN": 4.59}, "binding_energies": {"at_fixed_charge": [{"reaction": "Sr_Hf(0) + W_Hf(+2) → Sr_Hf–W_Hf(+2)", "binding_eV": {"HSE06": 0.43, "PBE0": 0.43, "r2SCAN": 0.39, "r2SCAN_in_the_large_cell": 0.48}}, {"reaction": "Sr_Hf(-2) + W_Hf(+2) → Sr_Hf–W_Hf(0)", "binding_eV": {"HSE06": 1.27, "PBE0": 1.27, "r2SCAN": 1.21, "r2SCAN_in_the_large_cell": 1.21}}, {"reaction": "Sr_Hf(-2) + W_Hf(+1) → Sr_Hf–W_Hf(-1)", "binding_eV": {"HSE06": 0.72, "PBE0": 0.72, "r2SCAN": 0.7, "r2SCAN_in_the_large_cell": 0.71}}, {"reaction": "Sr_Hf(-2) + W_Hf(0) → Sr_Hf–W_Hf(-2)", "binding_eV": {"HSE06": 0.19, "PBE0": 0.18, "r2SCAN": 0.19, "r2SCAN_in_the_large_cell": 0.19}}, {"reaction": "Sr_Hf(-2) + W_Hf(-1) → Sr_Hf–W_Hf(-3)", "binding_eV": {"HSE06": -0.45, "PBE0": -0.45, "r2SCAN": -0.34, "r2SCAN_in_the_large_cell": -0.35}}], "by_fermi_level_in_HSE06": [{"fermi_level": "the host's own trapped hole's", "reaction": "Sr_Hf(+2) + W_Hf(+2) + 2 e⁻ → Sr_Hf–W_Hf(+2)", "binding_eV": {"HSE06": -0.33}}, {"fermi_level": "mid-gap", "reaction": "Sr_Hf(-2) + W_Hf(+1) → Sr_Hf–W_Hf(0) + e⁻", "binding_eV": {"HSE06": 1.21}}, {"fermi_level": "the conduction band's bottom", "reaction": "Sr_Hf(-2) + W_Hf(-3) → Sr_Hf–W_Hf(-3) + 2 e⁻", "binding_eV": {"HSE06": -0.75}}], "between_neutral_defects_in_HSE06": {"binding_eV": {"HSE06": 5.1}, "with_their_carriers_in_the_crystal": []}, "further_apart_in_r2SCAN": {"charge": 0, "about": "Some pairings beyond nearest neighbours, on the nearest pair's kinds of site, each relaxed once at its spin, with no search. A negative energy means that it's bound more strongly.", "pairings": [{"sites_apart_Å": 4.54, "energy_above_the_nearest_pair_eV": {"r2SCAN": 0.64}}]}}, "stable_charges_in_HSE06": [2, 0, -1, -2, -3], "charge_transition_levels": [{"transition": "(+2/0)", "above_valence_band_eV": {"HSE06": 0.79, "PBE0": 1.17, "r2SCAN": 0.0, "r2SCAN_in_the_large_cell": 0.06}, "below_conduction_band_in_HSE06_eV": 4.9}, {"transition": "(0/-1)", "above_valence_band_eV": {"HSE06": 3.34, "PBE0": 3.72, "r2SCAN": 2.73, "r2SCAN_in_the_large_cell": 2.72}, "below_conduction_band_in_HSE06_eV": 2.35}, {"transition": "(-1/-2)", "above_valence_band_eV": {"HSE06": 4.0, "PBE0": 4.38, "r2SCAN": 3.32, "r2SCAN_in_the_large_cell": 3.32}, "below_conduction_band_in_HSE06_eV": 1.69}, {"transition": "(-2/-3)", "above_valence_band_eV": {"HSE06": 5.54, "PBE0": 5.94, "r2SCAN": 4.74, "r2SCAN_in_the_large_cell": 4.75}, "below_conduction_band_in_HSE06_eV": 0.15}], "levels_of_metastable_charges_between": [{"transition": "(+2/+1)", "above_valence_band_eV": {"HSE06": 0.85, "r2SCAN": -0.11}, "below_conduction_band_in_HSE06_eV": 4.83}, {"transition": "(+1/0)", "above_valence_band_eV": {"HSE06": 0.73, "r2SCAN": 0.1}, "below_conduction_band_in_HSE06_eV": 4.96}], "parts_alone": {"Sr_Hf": {"stable_charges_in_HSE06": [2, 1, 0, -2], "charge_transition_levels": [{"transition": "(+2/+1)", "above_valence_band_eV": {"HSE06": 0.38, "PBE0": 0.76, "r2SCAN": -0.19, "r2SCAN_in_the_large_cell": -0.18}, "below_conduction_band_in_HSE06_eV": 5.3}, {"transition": "(+1/0)", "above_valence_band_eV": {"HSE06": 0.59, "PBE0": 0.97, "r2SCAN": -0.08, "r2SCAN_in_the_large_cell": -0.08}, "below_conduction_band_in_HSE06_eV": 5.1}, {"transition": "(0/-2)", "above_valence_band_eV": {"HSE06": 1.21, "PBE0": 1.59, "r2SCAN": 0.41, "r2SCAN_in_the_large_cell": 0.42}, "below_conduction_band_in_HSE06_eV": 4.48}], "levels_of_metastable_charges_between": [{"transition": "(0/-1)", "above_valence_band_eV": {"HSE06": 1.33, "PBE0": 1.72, "r2SCAN": 0.38, "r2SCAN_in_the_large_cell": 0.38}, "below_conduction_band_in_HSE06_eV": 4.36}, {"transition": "(-1/-2)", "above_valence_band_eV": {"HSE06": 1.08, "PBE0": 1.47, "r2SCAN": 0.44, "r2SCAN_in_the_large_cell": 0.46}, "below_conduction_band_in_HSE06_eV": 4.6}]}, "W_Hf": {"stable_charges_in_HSE06": [2, 1, 0, -1, -3], "charge_transition_levels": [{"transition": "(+2/+1)", "above_valence_band_eV": {"HSE06": 2.79, "PBE0": 3.16, "r2SCAN": 2.22, "r2SCAN_in_the_large_cell": 2.22}, "below_conduction_band_in_HSE06_eV": 2.9}, {"transition": "(+1/0)", "above_valence_band_eV": {"HSE06": 3.46, "PBE0": 3.85, "r2SCAN": 2.8, "r2SCAN_in_the_large_cell": 2.8}, "below_conduction_band_in_HSE06_eV": 2.22}, {"transition": "(0/-1)", "above_valence_band_eV": {"HSE06": 4.91, "PBE0": 5.31, "r2SCAN": 4.21, "r2SCAN_in_the_large_cell": 4.21}, "below_conduction_band_in_HSE06_eV": 0.78}, {"transition": "(-1/-3)", "above_valence_band_eV": {"HSE06": 5.53, "PBE0": 5.93, "r2SCAN": 4.78, "r2SCAN_in_the_large_cell": 4.81}, "below_conduction_band_in_HSE06_eV": 0.15}], "levels_of_metastable_charges_between": [{"transition": "(-2/-3)", "above_valence_band_eV": {"HSE06": 5.29, "PBE0": 5.68, "r2SCAN": 4.73, "r2SCAN_in_the_large_cell": 4.78}, "below_conduction_band_in_HSE06_eV": 0.4}]}}, "states": [{"method": "HSE06", "charge": 2, "stable_for_fermi_levels_eV": [0.0, 0.79], "net_spin_μB": 0, "structure": "One Sr lies on a 7-fold site of Hf, with 7 O at 2.31 to 2.70 Å. One W lies on a 7-fold site of Hf, with 7 O at 1.80 to 2.26 Å. Those two atoms are 3.96 Å apart. Of the host's other atoms, these have drawn together: O–O from 2.53 to 1.46 Å and O–Hf from 3.57 to 2.88 Å.", "energy_eV": {"HSE06": 17518.355}, "of_which_Kumagai_Oba_correction_eV": 0.107, "nearest_atoms": ["Sr -1.35 -1.44 0.19", "W 1.35 1.44 -0.19", "O -0.13 0.44 -0.47", "O 0.26 2.80 0.45", "O 1.98 0.10 1.08", "O 2.84 2.42 -1.07", "O 0.69 1.98 -2.03", "O 2.44 2.43 1.43", "O 2.40 -0.15 -1.41", "O -2.35 -2.87 -1.31", "O -0.75 -0.56 2.31", "O -2.74 -2.93 1.50", "O -2.65 -0.14 -1.47", "O -3.18 -0.08 1.32", "O 1.07 -2.45 0.81"], "next_state_found": {"method": "HSE06", "higher_by_eV": {"HSE06": 0.3}, "net_spin_μB": 0, "structure": "One Sr lies 0.38 Å from a 7-fold site of Hf, with 7 O at 2.25 to 2.62 Å. One W lies on a 7-fold site of Hf, with 6 O at 1.76 to 2.22 Å. Those two atoms are 3.28 Å apart. Of the host's other atoms, these have drawn together: O–O from 2.93 to 1.45 Å. Of the host's other atoms, these have drawn apart: Hf–O from 2.25 to 3.25 Å and O–Hf from 2.14 to 2.84 Å."}}, {"method": "HSE06", "charge": 1, "stable_for_fermi_levels_eV": null, "net_spin_μB": 1, "structure": "One Sr lies on a 7-fold site of Hf, with 7 O at 2.32 to 2.47 Å. One W lies on a 7-fold site of Hf, with 7 O at 1.79 to 2.23 Å. Those two atoms are 3.98 Å apart. Its largest moments, in μB, are 0.53 on O and 0.43 on O.", "energy_eV": {"HSE06": 17519.209}, "of_which_Kumagai_Oba_correction_eV": -0.049}, {"method": "HSE06", "charge": 0, "stable_for_fermi_levels_eV": [0.79, 3.34], "net_spin_μB": 0, "structure": "One Sr lies on a 7-fold site of Hf, with 7 O at 2.27 to 2.49 Å. One W lies on a 7-fold site of Hf, with 7 O at 1.80 to 2.25 Å. Those two atoms are 3.34 Å apart.", "energy_eV": {"HSE06": 17519.936}, "of_which_Kumagai_Oba_correction_eV": 0, "nearest_atoms": ["Sr -1.21 0.20 -1.14", "W 1.21 -0.20 1.14", "O -0.24 0.88 1.06", "O 0.79 -0.78 -0.60", "O 0.10 -1.58 1.75", "O 1.90 1.22 2.43", "O 2.27 -1.14 2.70", "O 2.89 -1.17 0.29", "O 2.27 1.38 -0.07", "O -0.06 2.03 -1.82", "O -2.04 -1.33 -2.65", "O -2.46 -1.39 0.18", "O -2.86 1.50 0.05", "O -2.48 1.43 -2.83"], "next_state_found": {"method": "HSE06", "higher_by_eV": {"HSE06": 0.09}, "net_spin_μB": 0, "structure": "One Sr lies on a 7-fold site of Hf, with 7 O at 2.26 to 2.43 Å. One W lies on a 7-fold site of Hf, with 7 O at 1.79 to 2.20 Å. Those two atoms are 4.00 Å apart."}}, {"method": "HSE06", "charge": -1, "stable_for_fermi_levels_eV": [3.34, 4.0], "net_spin_μB": 1, "structure": "One W lies on a 7-fold site of Hf, with 7 O at 1.88 to 2.22 Å. One Sr lies on a 7-fold site of Hf, with 7 O at 2.27 to 2.46 Å. Those two atoms are 3.32 Å apart. Its largest moments, in μB, are 0.72 on W.", "energy_eV": {"HSE06": 17523.275}, "of_which_Kumagai_Oba_correction_eV": 0.238, "nearest_atoms": ["W 1.22 -0.19 1.11", "Sr -1.22 0.19 -1.11", "O 0.80 -0.77 -0.63", "O -0.34 0.90 1.08", "O 0.07 -1.62 1.79", "O 1.86 1.28 2.49", "O 2.29 -1.14 2.68", "O 2.93 -1.26 0.19", "O 2.29 1.37 -0.06", "O -0.06 2.01 -1.82", "O -2.04 -1.34 -2.65", "O -2.48 -1.41 0.19", "O -2.91 1.49 0.04", "O -2.48 1.41 -2.84"], "next_state_found": {"method": "HSE06", "higher_by_eV": {"HSE06": 0.05}, "net_spin_μB": 1, "structure": "One Sr lies on a 7-fold site of Hf, with 7 O at 2.26 to 2.43 Å. One W lies on a 7-fold site of Hf, with 7 O at 1.80 to 2.23 Å. Those two atoms are 3.99 Å apart. Its largest moments, in μB, are 0.75 on W."}}, {"method": "HSE06", "charge": -2, "stable_for_fermi_levels_eV": [4.0, 5.54], "net_spin_μB": 2, "structure": "One W lies on a 7-fold site of Hf, with 7 O at 1.95 to 2.23 Å. One Sr lies on a 7-fold site of Hf, with 7 O at 2.26 to 2.47 Å. Those two atoms are 3.34 Å apart. Its largest moments, in μB, are 1.45 on W.", "energy_eV": {"HSE06": 17527.27}, "of_which_Kumagai_Oba_correction_eV": 0.659, "nearest_atoms": ["W 1.24 -0.17 1.10", "Sr -1.24 0.17 -1.10", "O 0.68 -0.92 -0.62", "O -0.39 0.93 1.04", "O 0.01 -1.67 1.83", "O 2.32 -1.17 2.69", "O 1.85 1.32 2.55", "O 2.27 1.37 -0.07", "O 2.93 -1.28 0.15", "O -0.08 1.99 -1.84", "O -2.06 -1.36 -2.65", "O -2.52 -1.43 0.19", "O -2.96 1.47 0.03", "O -2.50 1.40 -2.84"], "next_state_found": {"method": "HSE06", "higher_by_eV": {"HSE06": 0.22}, "net_spin_μB": 2, "structure": "One Sr lies on a 7-fold site of Hf, with 7 O at 2.26 to 2.46 Å. One W lies on a 7-fold site of Hf, with 7 O at 1.95 to 2.24 Å. Those two atoms are 3.92 Å apart. Its largest moments, in μB, are 1.46 on W and 0.13 on O."}}, {"method": "HSE06", "charge": -3, "stable_for_fermi_levels_eV": [5.54, 5.69], "net_spin_μB": 3, "structure": "One Sr lies on a 7-fold site of Hf, with 7 O at 2.27 to 2.52 Å. One W lies on a 7-fold site of Hf, with 6 O at 1.98 to 2.28 Å. Those two atoms are 3.27 Å apart. Its largest moments, in μB, are 2.13 on W, 0.13 on O, 0.10 on O, 0.10 on O and 0.10 on O.", "energy_eV": {"HSE06": 17532.81}, "of_which_Kumagai_Oba_correction_eV": 1.243, "nearest_atoms": ["Sr -1.14 0.10 -1.17", "W 1.14 -0.10 1.17", "O -0.44 1.04 0.87", "O 0.74 -1.09 -0.56", "O -0.03 -1.66 1.84", "O 1.89 1.32 2.54", "O -0.02 1.93 -1.94", "O 2.44 -1.27 2.63", "O 2.31 1.35 -0.13", "O -2.03 -1.41 -2.71", "O -2.48 -1.46 0.12", "O -2.45 1.35 -2.91", "O -2.97 1.43 -0.07", "O 3.19 -1.52 -0.14"], "next_state_found": {"method": "HSE06", "higher_by_eV": {"HSE06": 0.04}, "net_spin_μB": 1, "structure": "One W lies on a 7-fold site of Hf, with 7 O at 1.95 to 2.31 Å. One Sr lies on a 7-fold site of Hf, with 7 O at 2.26 to 2.49 Å. Those two atoms are 3.34 Å apart. Its largest moments, in μB, are 0.77 on W."}}, {"method": "HSE06", "charge": -4, "stable_for_fermi_levels_eV": null, "net_spin_μB": 2, "structure": "One Sr lies on a 7-fold site of Hf, with 7 O at 2.27 to 2.58 Å. One W lies 0.40 Å from a 7-fold site of Hf, with 6 O at 1.99 to 2.55 Å. Those two atoms are 3.37 Å apart. Its largest moments, in μB, are 1.64 on W and 0.11 on O.", "energy_eV": {"HSE06": 17538.65}, "of_which_Kumagai_Oba_correction_eV": 1.951}, {"method": "HSE06", "charge": -5, "stable_for_fermi_levels_eV": null, "net_spin_μB": 1, "structure": "One Sr lies on a 7-fold site of Hf, with 7 O at 2.28 to 2.61 Å. One W lies 0.49 Å from a 7-fold site of Hf, with 5 O at 1.99 to 2.17 Å and 1 Hf at 2.64 Å. Those two atoms are 3.43 Å apart. Its largest moments, in μB, are 0.85 on W.", "energy_eV": {"HSE06": 17544.61}, "of_which_Kumagai_Oba_correction_eV": 2.856}, {"method": "HSE06", "charge": -6, "stable_for_fermi_levels_eV": null, "net_spin_μB": 0, "structure": "One Sr lies on a 7-fold site of Hf, with 7 O at 2.27 to 2.44 Å. One W lies 0.71 Å from a 7-fold site of Hf, with 5 O at 2.09 to 2.28 Å and 2 Hf at 2.70 to 2.72 Å. Those two atoms are 3.86 Å apart. Of the host's other atoms, these have drawn together: Hf–O from 3.73 to 2.88 Å.", "energy_eV": {"HSE06": 17550.798}, "of_which_Kumagai_Oba_correction_eV": 3.888}], "search": {"charges_tried": [-6, -5, -4, -3, -2, -1, 0, 1, 2, 3], "r2SCAN_relaxations_in_the_small_cell": 580, "r2SCAN_relaxations_in_the_main_cell": 59, "HSE06_relaxations": 38}, "host_crystal": {"lattice": "relaxed in r²SCAN", "primitive_cell_Å": ["5.1140 0.0000 -0.0063", "0.0000 5.1815 0.0000", "-0.8642 0.0000 5.2243"], "atoms_Å": ["Hf 0.8923 0.2168 1.5230", "Hf 3.3574 4.9648 3.6950", "Hf 3.7896 2.8075 1.0828", "Hf 0.4602 2.3740 4.1351", "O -0.1845 3.8465 2.7241", "O 4.4343 1.3350 2.4938", "O 4.0022 1.2557 5.1060", "O 0.2476 3.9258 0.1120", "O 1.6318 0.8613 3.4243", "O 2.6180 4.3202 1.7937", "O 2.1859 3.4521 4.4058", "O 2.0639 1.7294 0.8121"], "static_permittivity_in_r2SCAN_xx_yy_zz": [19.8, 18.3, 15.0], "supercells": {"small": {"atoms": 96, "nearest_image_Å": 10.6}, "main": {"atoms": 144, "nearest_image_Å": 12.4, "matrix": [[-1, 2, -1], [1, 2, 1], [2, -1, -1]], "k_point": [0.23, -0.23, -0.208]}, "large": {"atoms": 288, "nearest_image_Å": 15.9}}}, "notes_on_the_results": {"notes_with_values_in_HSE06_unless_they_name_another_method": ["Sr_Hf–W_Hf(+2) has more bonds between the host's anions than at 0, so its further holes may be held by the rearranged host as much as by the defect.", "Sr_Hf–W_Hf(-3) has another spin within 0.1 eV, so its spin is undecided.", "Sr_Hf–W_Hf(-6) has a state in which atoms of the host have left their sites, which isn't counted, whether the host or a guest holds the further electrons. It would lie under the more positive charges for a Fermi level above 5.52 eV.", "Sr_Hf(+2) has more bonds between the host's anions than at -2, so its further holes may be held by the rearranged host as much as by the defect.", "Sr_Hf(+1) has more bonds between the host's anions than at -2, so its further holes may be held by the rearranged host as much as by the defect.", "Sr_Hf(0) has more of the host's atoms off their sites than at -2, so its further carriers may be held by the rearranged host as much as by the defect.", "W_Hf(-3) has more electrons than such parts usually hold, near the conduction band, so some may be the host's own.", "W_Hf(-4) has a state in which atoms of the host have left their sites, which isn't counted, whether the host or a guest holds the further electrons. It would lie under the more positive charges for a Fermi level above 5.49 eV.", "In HSE06 the host traps a hole by itself, 0.10 eV from the band's edge, so a further one that a defect holds no more than 0.05 eV deeper isn't counted."]}, "run_times": ["search of many r²SCAN relaxations, four at a time, in the small cell, 14 runs (96 atoms): 2,178 to 6,132 s each on 16 vCPUs (AMD EPYC, Intel Xeon).", "r²SCAN relaxation, in the main cell, 61 runs: 79 to 1,072 s each on 8 vCPUs (AMD EPYC, Intel Xeon).", "HSE06 band edges, in the primitive cell (12 atoms): 17 s on 32 vCPUs (AMD EPYC).", "r²SCAN band edges, in the primitive cell, 2 runs (12 atoms): 8 to 42 s each on 32 vCPUs (AMD EPYC).", "HSE06 relaxation, in the main cell, 39 runs: 7 to 42 s each on one H100.", "r²SCAN relaxation, in the large cell: 94 s on 32 vCPUs (AMD EPYC).", "r²SCAN relaxation, in the large cell, 7 runs: 8 to 25 s each on one H100.", "PBE0 relaxation, in the main cell, 8 runs: 6 to 14 s each on one H100.", "PBE0 band edges, in the primitive cell (12 atoms): 15 s on 32 vCPUs (AMD EPYC)."]}